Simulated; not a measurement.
{"film": "amorphous InGaZnO₄ of low density (5.53 g/cm³)", "atoms_in_a_cell": {"In": 24, "Ga": 24, "Zn": 24, "O": 96}, "method": "Plane-wave PAW calculations in our DFT code, on periodic amorphous cells of about 72 metal atoms, which a learned potential quenched and r²SCAN relaxed. The other methods are single points there, and the nuclei are at rest. DD-PBE0 has 1/ε∞ of exact exchange, and HISS is a double range-separated hybrid. DD-RSH-CAM has Thomas and Fermi's range here, counting the d shells, which isn't fitted to ε(q) as the published method's is. In the gaps that share is 0.292 and that range 1.27 Å⁻¹, while for ε∞ DD-PBE0's share is 1.11 over r²SCAN's ε∞ of the cell. The structures are from the one k-point (¼, ¼, ¼), and the levels and masses from a 2×2×2 mesh that includes Γ. Permittivities are by perturbation theory, with the field on a shifted 2×2×2 mesh. The middle of the smooth cutoff is at 540 eV, or 510 in the hybrids and 570 in TASK, and the ageing's trials were at 330.", "film's_making": "The film is modelled by 8 cubic, periodic and stoichiometric cells of 168 atoms, with no surface and no hydrogen of their own. A learned potential cooled each from a melt, at 10 K/ps from 1,900 to 700 K, in a swollen box that it then released, which left it less dense, with wider voids. r²SCAN relaxed the cells to zero pressure, though a cube keeps a shear stress of about 1 GPa, and aged them: it put a vacancy (neutral, and +2) or a proton at each O, or a hydride beside each metal atom, relaxed, undid that and relaxed again, and kept any form that was over 0.04 eV lower with no O–O or metal–metal bond. A wider search can still find lower ones. A sputtered or ALD film isn't made so, and its structure may differ.", "definitions": "The gap is from the highest filled level to the lowest empty one. The former is a localised tail state, so it isn't a Tauc gap. An edge's zero is the electrostatic potential within 0.5 Å of the O nuclei, less the free atom's, as a mean. It depends on the PAW datasets, so only changes between films in one method mean anything. Those aren't band offsets, since the zero moves with O's neighbours, as a core level does. The mass is the mean of three at the conduction band's minimum, with no carriers. The ions' part is harmonic and at fixed strain, and one soft mode can raise it greatly, so a film's is its cells' median. A metal atom is bonded to each O within 2.65 Å for In, 2.4 for Ga and 2.5 for Zn. The number of atoms that a state is spread over is the inverse of the sum of their shares' squares. Bragg strength is the mean of the three largest |⟨exp(ik·r)⟩|², and crystal-like atoms are counted by Steinhardt's q₆, each for the more ordered of the cations and the anions. A cell that passed 0.35 or 25% was dropped.", "known_errors": "In one cell of InGaZnO₄, Γ alone gave gaps within 0.05 eV (1.1%) of this mesh's in r²SCAN, TASK, HSE06, PBE0, DD-RSH-CAM and G₀W₀, and finer meshes raised r²SCAN's ε∞ by 0.4%. G₀W₀'s gap there, at Γ, was 21% wider from HSE06 than from r²SCAN. Before any ageing, eight cells of InGaZnO₄ that were three times as large had mean gaps at Γ 11 ± 4% narrower in r²SCAN and 7 ± 2% in HSE06 than eight of this size (with standard errors). So the gap isn't converged in size, probably since a larger cell holds a deeper tail state. In r²SCAN those cells were 1.3 ± 0.8% denser, and their mean bonds 0.1 to 0.2% longer. For ten cells drawn at random across the films, r²SCAN in VASP (at 600 eV, with its own PAW datasets) gave gaps at Γ 1.2 to 2.7% narrower than our DFT code's, and pressures of 0.8 to 1.1 GPa, which our DFT code's stiffnesses turn into 0.8 to 1.2% more volume. With harder datasets, at 750 eV and Γ alone, one of them had −0.6 GPa.", "lab_check": "Against measured films, r²SCAN's densities of InGaZnO₄, In₂O₃ and Ga₂O₃ were 2.3% off and the peaks of six bond lengths 0.9% (root mean squares), within our bars of 5 and 2%. Ten measured gaps, of eight compositions from In:Ga:Zn 1:0:1 to Ga₂O₃, were compared with the nearest of ours. On average HSE06's were 21% too narrow, which misses our bar of 15%, r²SCAN's 56%, TASK's 25% and those of G₀W₀ on r²SCAN 6%, while HISS's were 8% too wide, DD-PBE0's 9% and DD-RSH-CAM's 34%. A measured gap is an extrapolated onset, which leaves out the tail states that set these. HSE06's changes with composition were off by 18% of the measured changes (0.14 eV), within our bar of 50%. With no bar set, for InGaZnO₄ and Ga₂O₃ the root of DD-PBE0's ε∞ was 3 to 5% under the refractive index at 620 to 980 nm, and that ε∞ with the ions' part was 1 and 10% over the static permittivity. The masses and edges weren't checked.", "cell": 4, "structure_in_r²SCAN": {"cube's_side_Å": 13.157, "positions_Å": ["In 7.933 3.078 0.840", "In 6.415 3.920 6.819", "In 6.910 6.192 1.143", "In 10.126 0.933 11.136", "In 10.521 4.827 1.681", "In 5.495 3.545 10.366", "In 4.840 8.439 0.399", "In 9.946 7.019 6.427", "In 0.296 12.320 3.356", "In 6.227 11.478 1.012", "In 12.973 5.914 7.739", "In 7.415 8.163 3.708", "In 4.016 7.995 3.368", "In 8.132 4.998 4.238", "In 2.288 2.653 12.295", "In 8.117 5.589 11.631", "In 7.304 8.714 11.418", "In 3.610 6.048 8.320", "In 2.234 10.229 0.772", "In 0.898 5.806 12.685", "In 10.199 10.878 11.461", "In 7.025 0.689 12.087", "In 1.490 0.757 8.874", "In 8.259 1.774 5.666", "Ga 11.897 1.444 5.845", "Ga 7.314 6.753 8.470", "Ga 10.536 9.361 3.799", "Ga 1.869 6.761 5.545", "Ga 4.655 1.684 4.704", "Ga 10.445 5.776 9.210", "Ga 11.228 6.343 12.342", "Ga 8.306 9.730 8.598", "Ga 2.913 8.262 10.853", "Ga 11.983 2.663 8.788", "Ga 4.912 4.508 3.239", "Ga 2.198 0.358 5.972", "Ga 13.089 8.968 11.464", "Ga 4.305 11.983 8.299", "Ga 1.973 5.290 2.310", "Ga 0.067 2.471 1.796", "Ga 3.866 5.479 12.571", "Ga 12.314 4.818 4.789", "Ga 1.816 9.798 4.220", "Ga 12.037 10.221 1.069", "Ga 6.596 12.133 4.207", "Ga 6.907 1.181 8.994", "Ga 9.475 13.114 0.705", "Ga 5.237 9.108 8.768", "Zn 11.250 8.985 8.814", "Zn 10.095 10.451 6.549", "Zn 4.950 10.832 11.416", "Zn 5.444 6.573 5.787", "Zn 12.712 8.921 6.092", "Zn 12.250 11.546 9.220", "Zn 4.146 0.386 10.783", "Zn 12.299 7.208 2.327", "Zn 4.977 9.925 5.739", "Zn 9.697 0.005 8.328", "Zn 3.571 12.940 0.302", "Zn 4.968 2.867 0.647", "Zn 10.206 2.071 3.080", "Zn 3.686 11.835 3.401", "Zn 2.667 1.940 2.484", "Zn 7.207 12.254 7.006", "Zn 9.457 8.341 0.980", "Zn 0.399 13.098 0.371", "Zn 12.880 11.844 6.320", "Zn 1.861 3.940 9.557", "Zn 1.905 11.288 10.843", "Zn 1.515 3.269 4.858", "Zn 12.468 3.227 11.872", "Zn 9.945 12.691 4.173", "O 8.310 3.830 5.921", "O 11.536 2.969 2.031", "O 8.914 3.543 2.757", "O 3.663 10.058 4.309", "O 7.063 3.874 11.687", "O 2.154 12.547 4.453", "O 8.754 11.319 7.777", "O 8.798 4.885 0.379", "O 9.864 0.289 2.398", "O 2.589 1.462 10.599", "O 2.574 4.784 0.580", "O 6.419 11.130 5.729", "O 9.651 8.826 7.663", "O 10.686 12.610 12.534", "O 6.075 9.909 10.159", "O 10.603 12.391 9.822", "O 1.047 5.197 4.922", "O 9.056 8.990 2.781", "O 3.694 11.773 10.066", "O 1.604 5.587 8.594", "O 9.105 1.613 12.941", "O 3.154 8.506 1.528", "O 0.673 12.303 9.802", "O 5.923 12.830 8.383", "O 0.673 2.635 8.695", "O 1.378 3.526 2.717", "O 11.917 10.564 7.512", "O 11.669 4.476 8.822", "O 5.921 5.851 7.598", "O 10.507 9.784 0.079", "O 8.170 0.849 7.541", "O 2.010 7.947 4.154", "O 0.468 10.386 5.274", "O 2.881 2.001 5.391", "O 11.534 5.630 3.343", "O 6.900 8.549 8.036", "O 7.947 12.248 0.070", "O 4.016 7.852 9.387", "O 6.028 2.162 5.770", "O 0.291 9.634 13.145", "O 11.819 9.870 10.452", "O 6.669 10.912 2.886", "O 0.541 0.421 6.821", "O 11.496 5.566 6.240", "O 8.213 0.699 10.311", "O 1.071 4.089 11.380", "O 11.918 9.117 2.576", "O 10.167 10.890 4.727", "O 1.417 10.660 2.644", "O 12.425 11.970 1.504", "O 12.740 7.175 11.686", "O 8.858 9.665 10.386", "O 5.924 4.368 1.672", "O 1.455 9.316 10.489", "O 4.236 3.720 12.111", "O 4.407 10.257 7.614", "O 3.555 5.769 3.162", "O 12.743 2.985 5.168", "O 12.005 4.764 12.957", "O 5.851 7.785 2.190", "O 10.223 1.591 4.957", "O 2.663 6.649 11.717", "O 11.502 2.283 10.549", "O 3.064 13.134 7.579", "O 4.286 2.762 3.219", "O 0.336 1.961 13.129", "O 5.698 1.446 10.566", "O 4.040 11.495 1.502", "O 0.681 7.537 6.701", "O 11.067 8.361 5.262", "O 8.175 6.364 2.727", "O 10.807 6.891 0.890", "O 6.623 3.010 8.644", "O 11.551 7.141 8.643", "O 8.074 7.469 12.924", "O 3.527 6.467 6.294", "O 12.097 12.961 4.834", "O 5.943 4.955 4.713", "O 5.220 12.545 12.372", "O 10.048 5.997 10.983", "O 1.909 12.056 12.750", "O 0.709 6.389 1.587", "O 6.250 9.798 12.902", "O 8.031 13.139 4.693", "O 5.598 8.218 4.865", "O 11.211 1.433 7.630", "O 3.358 1.663 0.664", "O 8.953 5.999 8.139", "O 8.180 6.882 5.355", "O 5.005 0.004 4.045", "O 0.967 0.913 2.325", "O 5.333 6.524 12.827", "O 6.449 1.683 0.682", "O 3.853 4.291 9.347", "O 3.610 9.479 12.094", "O 7.131 6.876 10.293"], "greatest_shear_stress_from_being_held_cubic_GPa": 1.1}, "network_in_r²SCAN": {"percent_of_atoms_by_their_number_of_bonds": {"In": {"5": 67, "6": 33}, "Ga": {"4": 92, "5": 8}, "Zn": {"4": 92, "5": 8}, "O": {"2": 1, "3": 62, "4": 34, "5": 2}}, "bonds'_quartiles_Å": {"In–O": [2.095, 2.144, 2.209], "Ga–O": [1.837, 1.859, 1.878], "Zn–O": [1.937, 1.986, 2.031]}, "percent_of_linked_polyhedra_that_share": {"a corner": 82, "an edge": 18, "a face": 0}, "radius_of_a_cell's_widest_void_to_the_nuclei_Å": 2.8, "Bragg_strength": 0.18, "percent_of_crystal-like_atoms": 0, "mean_Bader_charges_e": {"In": 1.94, "Ga": 1.94, "Zn": 1.31, "O": -1.3}}, "edge_states_in_HSE06": {"highest_filled": {"atoms_that_it_is_spread_over": 13, "percent_on": {"In": 1, "Ga": 2, "Zn": 13, "O": 84}}, "lowest_empty": {"atoms_that_it_is_spread_over": 151, "percent_on": {"In": 22, "Ga": 13, "Zn": 14, "O": 52}}}, "warnings_on_these_values": ["permittivities: soft_polar_mode"], "values": {"gap, in eV": {"r²SCAN": 1.46, "TASK": 2.47, "HSE06": 2.6, "HISS": 3.5, "DD-PBE0": 3.71, "DD-RSH-CAM": 4.54, "G₀W₀ on r²SCAN": 3.15}, "valence edge against a reference at the O atoms, in eV": {"r²SCAN": -10.18, "TASK": -10.68, "HSE06": -11.03, "HISS": -12.04, "DD-PBE0": -11.75, "DD-RSH-CAM": -12.61}, "conduction edge against a reference at the O atoms, in eV": {"r²SCAN": -8.72, "TASK": -8.21, "HSE06": -8.42, "HISS": -8.54, "DD-PBE0": -8.04, "DD-RSH-CAM": -8.07}, "electron's effective mass, in m₀": {"r²SCAN": 0.253, "TASK": 0.315, "HSE06": 0.28}, "optical permittivity ε∞": {"r²SCAN": 3.82, "DD-PBE0": 3.4}, "ions' part of the static permittivity": {"r²SCAN": 7.6}, "density, in g/cm³": {"r²SCAN": 5.49}, "mean In–O bond, in Å": {"r²SCAN": 2.165}, "mean Ga–O bond, in Å": {"r²SCAN": 1.866}, "mean Zn–O bond, in Å": {"r²SCAN": 1.998}, "mean number of bonds of In": {"r²SCAN": 5.33}, "mean number of bonds of Ga": {"r²SCAN": 4.08}, "mean number of bonds of Zn": {"r²SCAN": 4.08}, "mean number of bonds of O": {"r²SCAN": 3.38}}, "ageing_in_r²SCAN": {"trials": 646, "of_which_lowered_the_cell": 9, "lower_forms_taken": 6, "each_cell's_fall_in_energy_eV": [1.01], "like_trials_afterwards_at_random_sites": 24, "falls_of_over_0.04_eV_in_those": []}, "note_on_the_runs": "A run of the ageing, or of its test, holds dozens to hundreds of relaxations, of which only the longest gives the steps and atoms below. A figure in a warning there is one run's.", "run_times": ["anneals by molecular dynamics, and relaxations with a learned potential, and not DFT, 7 runs (168 atoms): 155 to 1,146 s each on one shared H100.", "r²SCAN relaxation of the atoms and the volume, in our DFT code, 3 runs (168 atoms): 11 to 15 s each on one H200.", "r²SCAN relaxations that age the cell, in our DFT code, 3 runs (167 atoms): 152 to 1,219 s each on one H200.", "permittivities by perturbation theory, in r²SCAN and then DD-PBE0, in our DFT code (168 atoms): 181 s on one H200.", "single points in r²SCAN, TASK, HSE06, HISS, DD-PBE0, DD-RSH-CAM, with the search for lower states, in our DFT code (168 atoms): 198 s on one H200.", "G₀W₀ on r²SCAN, in our DFT code (168 atoms): 39 s on one H200.", "effective masses by perturbation theory, in r²SCAN, TASK and HSE06, in our DFT code (168 atoms): 26 s on one H200.", "r²SCAN relaxations that test the cell's ageing, in our DFT code (167 atoms): 93 s on one H200."]}